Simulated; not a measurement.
{"formula": "BaSrMgAsP", "space_group": "Cmc2_1", "property": "Pockels effect", "method": {"name": "r²SCAN perturbation theory for χ⁽²⁾, the Raman tensors and the Born charges, and r²SCAN+rVV10 finite displacements for the vibrations at Γ, in a clamped cell at 0 K and at low optical frequency", "program": "The DFT code, with our own scripts for combining those by Veithen, Gonze and Ghosez's formula", "known_error": "In our tests on three crystals whose gaps in r²SCAN are under 1.5 eV, CdSe's r was 0.9 times the measured one, GaAs's 1.4 times, and CuCl's had the wrong sign."}, "notes": ["r is in Voigt's notation, with x, y and z along a, b and c. Symmetry gives the entries that aren't listed, and all change sign in the inverted crystal.", "Each largest value is over all polarisations of the light and directions of the field. The field's sense, which isn't given, is the one that makes r positive, and its parts' signs follow that.", "A field E changes the refractive index n by −n³rE/2.", "The remaining notes are on the crystal's structure and ground state.", "The gap in r²SCAN+rVV10 is typically 20 to 30% too narrow, by our tests."], "values": {"largest_r_pm_per_V": 3.28, "largest_n3r_pm_per_V": 66.9, "largest_n3r_over_the_permittivity_along_the_field_pm_per_V": 4.52, "of_the_largest_r": {"light_polarised": "along c", "field": "along c", "electrons_part_pm_per_V": 1.48, "ions_part_pm_per_V": 1.8, "clamped_permittivity_along_the_field": 14.8, "vibrations_that_give_most": [{"frequency_cm-1": 122, "part_pm_per_V": 0.83, "kinetic_energy": "65% on As and 24% on Ba"}, {"frequency_cm-1": 226, "part_pm_per_V": 0.74, "kinetic_energy": "71% on P and 25% on Mg"}, {"frequency_cm-1": 274, "part_pm_per_V": 0.4, "kinetic_energy": "80% on Mg"}]}, "r_pm_per_V": {"r33": 3.28, "r42": -2.05, "r23": -1.94, "r13": -1.42, "r51": -0.76}, "electrons_parts_pm_per_V": {"r33": 1.48, "r42": -0.52, "r23": -0.52, "r13": -0.12, "r51": -0.12}, "ions_parts_pm_per_V": {"r33": 1.8, "r42": -1.52, "r23": -1.42, "r13": -1.31, "r51": -0.64}, "refractive_indices_for_light_polarised": {"along a": 2.752, "along b": 2.733, "along c": 2.731}}, "structure": {"cell": {"a": 4.484, "b": 17.455, "c": 7.426}, "sites": [["Ba", "4a", 0, 0.1996, 0], ["Sr", "4a", 0, 0.0311, 0.3045], ["Mg", "4a", 0, 0.409, 0.155], ["As", "4a", 0, 0.1649, 0.5683], ["P", "4a", 0, 0.4462, 0.5091]], "relaxed_in": "r²SCAN+rVV10", "starting_structure": "a calculated one from the Open Quantum Materials Database"}, "ground_state": {"method": "r²SCAN+rVV10", "program": "dft", "energy_above_hull_meV_per_atom": 3, "magnetic_order": "none"}, "notes_on_the_results": {"notes": ["The electrons' response keeps r²SCAN's own gap, which is about 1.3 eV on its k-mesh, though a mesh can miss the band edges. The cell is clamped, as above its acoustic resonances, so the part that a piezoelectric strain adds is left out.", "The product n³r is largest for about the same light and field as r.", "The ratio of n³r to the clamped permittivity along the field is largest for about the same light and field as r."]}, "run_times": {"this_property": ["r²SCAN DFPT Raman tensors and χ⁽²⁾ with their ground state (10 atoms, 75 k-points, 600-point k-mesh for the density and further k-points of its own for the field's response): 7.4 min on 16 vCPUs (AMD EPYC).", "r²SCAN+rVV10 finite-difference Γ-point phonons with their ground state (10 atoms, 120 k-points): 3.0 min on 16 vCPUs (Intel Xeon).", "r²SCAN DFPT permittivity and Born charges with their ground state (10 atoms, 120 k-points, further k-points of its own for the field's response): 97 s on 16 vCPUs (Intel Xeon).", "Together these used 3.2 vCPU-hours."]}}